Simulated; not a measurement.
{"material": "Ni(001) on Sr-ended SrZrO₃(101) (orthorhombic perovskite structure)", "family": "metal films on oxides and halides", "design": {"metal": "Ni(001)", "substrate": "SrZrO3(101):Sr"}, "interface": "Ni(001) on Sr-ended SrZrO₃(101) (orthorhombic perovskite structure)", "metal_structure": "fcc", "model": "A clean film on a clean face, at 0 K. It is strained to a common cell with at least six of its atoms to a layer, and never to a smaller one or a multiple of that, even where the two lattices match, so it usually meets the face at many different sites. The work of adhesion is the work to part them, or twice the metal's surface energy if that is less. The contact angle follows from it by the Young–Dupré equation.", "method": "r²SCAN+rVV10 with PAW at 450 eV, in the DFT code. The learned potential PET-MAD searched for the face's reconstruction and the film's placing, and DFT relaxed the lowest that it found, with the ceramic's lower half held and the film's outer layers rigid. There is no dipole correction. Each material's crystal and surface energy, and an insulator's band edges, were calculated once beforehand, and aren't among this design's timed runs.", "check_against_measurements": {"summary": "The work of adhesion was compared with published wetting, mostly read at second hand (Harding 1970, Ogino 1973, Li 1992, Gladkikh 2015, and others). Nearly all is of liquid drops, whose works were divided by 0.78, the median ratio of the liquids' measured tensions to the calculated surface energies. On 46 pairs, changes were 0.73 J/m² off, against 0.84 for predicting none, but changes of substrate alone were no better than predicting none, and Fe, Co and Ni on silica came out about 1 J/m² too low. So the least change is supported only for a change of metal. A single contact angle, fitted to all pairs, does better, at 0.60. Pairs that reacted in the laboratory were left out, though some are allowed here, such as Ti on MgO. The angle was not scored, and the height and the barrier are unchecked. Three pairs that were found later, on Y₂O₃ and BaTiO₃, were missed by 0.4 to 0.6 J/m², and leave those figures nearly as they are. Only 16 of the listed crystals were compared, so the rest are unchecked, as are films of Sb, Bi and compounds.", "properties": {"work of adhesion": {"bar": "missed, with an error in a change of 0.73 J/m² where at most 0.45 was allowed, and 73% of signs right where 80% were needed", "least_change_taken_as_resolved": "0.8 J/m²"}}, "failed": {"a work of adhesion's change between two substrates": "an error in a change of 0.68 J/m², against a bar of 0.45 and 0.60 for predicting no change"}}, "known_limit": "The work to part is the strained film's, while the metal's surface energy is the unstrained one. The contact angle, the cap on the work of adhesion and any interface energy therefore mix the two, and may be biased where the strain changes the film's area by over 5%, as it does in this cell. The size of that bias wasn't calculated.", "warnings": ["This face's ending names its highest atoms, or an ionic crystal's highest cation, which needn't make up its whole outer plane.", "The pair was screened for reactions by a potential with no spin, which can miss this metal's."], "work_of_adhesion_J_per_m2": 1.49, "work_to_part_J_per_m2": 1.49, "work_to_part_before_sides_relax_J_per_m2": 2.15, "work_to_part_by_PET_MAD_J_per_m2": 1.12, "given_back_as_sides_relax_J_per_m2": {"film": 0.57, "ceramic": 0.09}, "contact_angle_degrees": 119, "metal_surface_energy_J_per_m2": 2.91, "ceramic_surface_energy_mean_of_both_faces_J_per_m2": 1.44, "first_layer_above_highest_ceramic_atom_angstrom": 2.38, "first_layer_to_nearest_ceramic_atom": {"Ni–Sr": {"least_angstrom": 2.87, "mean_angstrom": 3.18, "film_atoms": 25, "film_atoms_near_the_least": 14, "near_means_within_angstrom": 0.35}, "Ni–O": {"least_angstrom": 1.83, "mean_angstrom": 2.96, "film_atoms": 25, "film_atoms_near_the_least": 8, "near_means_within_angstrom": 0.35}, "Ni–Zr": {"least_angstrom": 3.79, "mean_angstrom": 4.77, "film_atoms": 25, "film_atoms_near_the_least": 7, "near_means_within_angstrom": 0.35}}, "in_the_top_angstrom_of_a_cell_of_the_bare_face": "4 O and 4 Sr", "area_angstrom2": 134.3, "film_principal_strains": [-0.0534, -0.0552], "angle_as_laid_between_film_shortest_in_plane_bond_and_face_shortest_repeat_degrees": 8.1, "k_mesh": [2, 2, 1], "electron_barrier_with_HSE06_edges_eV": 2.03, "ceramic_HSE06_gap_on_its_mesh_eV": 5.34, "barrier_range_over_the_middle_atoms_eV": 0.88, "barrier_definition": "The bulk's HSE06 conduction edge, lined up on the electrostatic potential at the slab's middle atoms, less the slab's r²SCAN+rVV10 Fermi level. The range is the span of those atoms' line-ups. That span is between single sites of a thin, relaxed slab, and isn't the mean's error. In 173 test designs the innermost atoms alone moved the mean by at most about 0.25 eV.", "bulk_HSE06_and_r2SCAN_edges_seconds_on_16_CPUs": 61, "crystals": ["SrZrO₃ is indexed in Pnma, with a = 5.824 Å, b = 8.187 Å, c = 5.776 Å, as DFT relaxed it. It started from the Crystallography Open Database's entry 1528398, which PET-MAD relaxed first."], "structure_relaxed_by_PET_MAD": {"cell_angstrom": [[8.203, -8.187, 0.0], [8.203, 8.187, 0.0], [0.0, 0.0, 25.517]], "elements": ["Sr", "Sr", "Sr", "Sr", "O", "O", "O", "O", "O", "O", "O", "O", "Sr", "Sr", "Sr", "Sr", "O", "O", "O", "O", "O", "O", "O", "O", "Zr", "Zr", "Zr", "Zr", "Zr", "Zr", "Zr", "Zr", "O", "O", "O", "O", "O", "O", "O", "O", "Sr", "Sr", "Sr", "Sr", "O", "O", "O", "O", "O", "O", "O", "O", "Sr", "Sr", "Sr", "Sr", "O", "O", "O", "O", "O", "O", "O", "O", "Zr", "Zr", "Zr", "Zr", "Zr", "Zr", "Zr", "Zr", "O", "O", "O", "O", "O", "O", "O", "O", "Ni", "Ni", "Ni", "Ni", "Ni", "Ni", "Ni", "Ni", "Ni", "Ni", "Ni", "Ni", "Ni", "Ni", "Ni", "Ni", "Ni", "Ni", "Ni", "Ni", "Ni", "Ni", "Ni", "Ni", "Ni", "Ni", "Ni", "Ni", "Ni", "Ni", "Ni", "Ni", "Ni", "Ni", "Ni", "Ni", "Ni", "Ni", "Ni", "Ni", "Ni", "Ni", "Ni", "Ni", "Ni", "Ni", "Ni", "Ni", "Ni", "Ni", "Ni", "Ni", "Ni", "Ni", "Ni", "Ni", "Ni", "Ni", "Ni", "Ni", "Ni", "Ni", "Ni", "Ni", "Ni", "Ni", "Ni", "Ni", "Ni", "Ni", "Ni", "Ni", "Ni", "Ni", "Ni", "Ni", "Ni", "Ni", "Ni", "Ni", "Ni", "Ni", "Ni", "Ni", "Ni", "Ni", "Ni", "Ni", "Ni", "Ni", "Ni", "Ni", "Ni", "Ni", "Ni", "Ni", "Ni", "Ni", "Ni", "Ni"], "positions_angstrom": [[6.206, 2.036, 11.944], [6.174, -6.206, 11.965], [10.151, -6.147, 11.945], [10.203, 2.039, 11.982], [12.557, -3.628, 12.057], [4.329, -3.852, 12.02], [12.64, -0.293, 12.084], [4.346, -0.241, 11.997], [8.041, 3.757, 12.068], [8.021, -4.448, 11.958], [8.073, 0.319, 12.07], [7.954, -8.021, 12.081], [10.465, -2.016, 11.842], [2.278, -2.068, 11.865], [6.345, 6.158, 11.863], [6.269, -2.053, 11.881], [8.414, -2.051, 10.373], [8.478, 6.118, 10.34], [10.31, -4.363, 10.228], [10.312, 3.779, 10.22], [2.099, 0.278, 10.234], [10.321, 0.264, 10.255], [4.431, 2.068, 10.196], [12.664, 2.037, 10.169], [8.272, -0.014, 10.026], [0.062, -0.031, 10.022], [8.264, -4.082, 9.969], [8.273, 4.09, 10.018], [12.38, -0.03, 10.024], [4.157, -0.008, 9.98], [4.164, 4.143, 10.032], [4.161, -4.085, 9.981], [12.0, -2.035, 9.676], [3.808, -2.048, 9.729], [6.218, 4.358, 9.743], [6.206, -3.82, 9.703], [14.42, -0.287, 9.708], [6.212, -0.264, 9.744], [8.038, 2.035, 9.647], [8.049, -6.16, 9.659], [10.238, -6.141, 8.07], [10.238, 2.047, 8.07], [6.082, 2.047, 8.014], [14.284, 2.047, 8.014], [8.586, -3.769, 7.916], [8.586, 4.418, 7.916], [8.586, -0.325, 7.916], [0.383, -0.325, 7.916], [3.889, 3.769, 7.914], [12.092, 3.769, 7.914], [3.889, 0.325, 7.914], [12.092, 0.325, 7.914], [6.393, 6.141, 7.815], [6.393, -2.047, 7.815], [10.456, -2.051, 7.576], [2.253, -2.051, 7.576], [12.546, -2.051, 6.148], [4.343, -2.051, 6.148], [6.255, 3.98, 6.286], [6.255, -4.208, 6.286], [6.254, 0.106, 6.282], [14.457, 0.106, 6.282], [8.42, -6.143, 6.198], [8.42, 2.044, 6.198], [12.399, 0.063, 5.964], [4.196, 0.063, 5.964], [8.329, -0.016, 5.985], [0.126, -0.016, 5.985], [8.323, -4.082, 5.985], [8.323, 4.106, 5.985], [4.192, 4.021, 5.963], [4.192, -4.167, 5.963], [8.1, 6.135, 5.69], [8.1, -2.052, 5.69], [10.363, -3.95, 5.731], [10.363, 4.238, 5.731], [10.367, -0.163, 5.724], [2.164, -0.163, 5.724], [4.224, 2.042, 5.5], [12.426, 2.042, 5.5], [20.779, 4.96, 13.953], [23.313, 5.744, 14.67], [19.734, 2.441, 14.596], [22.096, 3.2, 14.683], [24.423, 3.816, 13.954], [26.649, 3.712, 14.634], [16.122, -0.077, 14.014], [18.409, 0.061, 14.498], [20.584, 0.059, 13.786], [22.448, 0.901, 14.692], [24.618, 0.193, 13.971], [26.666, 1.324, 14.726], [28.968, 1.846, 14.643], [17.548, -2.205, 14.6], [19.938, -1.997, 14.701], [22.384, -1.479, 14.712], [24.726, -2.053, 14.526], [26.877, -1.025, 14.622], [20.945, 7.708, 14.043], [20.605, -4.081, 13.833], [22.692, -3.812, 14.713], [24.663, -4.223, 13.722], [18.56, 4.688, 14.568], [23.157, -6.183, 14.724], [17.354, 2.166, 14.737], [20.098, 6.183, 16.194], [22.274, 6.677, 16.429], [18.179, 3.577, 16.506], [20.444, 3.968, 16.315], [22.71, 4.392, 16.512], [24.971, 4.595, 16.316], [13.911, 0.716, 16.358], [16.244, 0.998, 16.433], [18.618, 1.307, 16.485], [20.92, 1.707, 16.43], [23.198, 2.103, 16.467], [25.411, 2.351, 16.373], [27.71, 2.642, 16.472], [16.379, -1.256, 16.371], [18.716, -1.0, 16.506], [21.013, -0.554, 16.36], [23.406, -0.255, 16.45], [25.657, 0.02, 16.395], [28.042, 0.289, 16.37], [19.086, -3.266, 16.486], [21.359, -2.879, 16.428], [23.676, -2.568, 16.509], [26.009, -2.294, 16.501], [21.783, -5.159, 16.447], [24.115, -4.838, 16.403], [21.43, 5.284, 18.284], [23.726, 5.612, 18.284], [19.461, 2.664, 18.284], [21.758, 2.992, 18.284], [24.055, 3.319, 18.284], [26.351, 3.647, 18.284], [15.196, -0.283, 18.284], [17.492, 0.044, 18.284], [19.789, 0.372, 18.284], [22.086, 0.699, 18.284], [24.383, 1.027, 18.284], [26.68, 1.354, 18.284], [28.976, 1.682, 18.284], [17.82, -2.248, 18.284], [20.117, -1.921, 18.284], [22.414, -1.593, 18.284], [24.711, -1.266, 18.284], [27.008, -0.938, 18.284], [21.102, 7.577, 18.284], [20.445, -4.213, 18.284], [22.742, -3.886, 18.284], [25.039, -3.558, 18.284], [19.133, 4.957, 18.284], [23.07, -6.178, 18.284], [17.164, 2.337, 18.284], [20.117, 6.267, 20.017], [22.414, 6.594, 20.017], [18.148, 3.647, 20.017], [20.445, 3.974, 20.017], [22.742, 4.302, 20.017], [25.039, 4.629, 20.017], [13.883, 0.699, 20.017], [16.18, 1.027, 20.017], [18.477, 1.354, 20.017], [20.773, 1.682, 20.017], [23.07, 2.009, 20.017], [25.367, 2.337, 20.017], [27.664, 2.664, 20.017], [16.508, -1.266, 20.017], [18.805, -0.938, 20.017], [21.102, -0.611, 20.017], [23.398, -0.283, 20.017], [25.695, 0.044, 20.017], [27.992, 0.372, 20.017], [19.133, -3.231, 20.017], [21.43, -2.903, 20.017], [23.726, -2.576, 20.017], [26.023, -2.248, 20.017], [21.758, -5.196, 20.017], [24.054, -4.868, 20.017]]}, "structure_relaxed_by_DFT": {"cell_angstrom": [[8.203, -8.187, 0.0], [8.203, 8.187, 0.0], [0.0, 0.0, 25.517]], "elements": ["Sr", "Sr", "Sr", "Sr", "O", "O", "O", "O", "O", "O", "O", "O", "Sr", "Sr", "Sr", "Sr", "O", "O", "O", "O", "O", "O", "O", "O", "Zr", "Zr", "Zr", "Zr", "Zr", "Zr", "Zr", "Zr", "O", "O", "O", "O", "O", "O", "O", "O", "Sr", "Sr", "Sr", "Sr", "O", "O", "O", "O", "O", "O", "O", "O", "Sr", "Sr", "Sr", "Sr", "O", "O", "O", "O", "O", "O", "O", "O", "Zr", "Zr", "Zr", "Zr", "Zr", "Zr", "Zr", "Zr", "O", "O", "O", "O", "O", "O", "O", "O", "Ni", "Ni", "Ni", "Ni", "Ni", "Ni", "Ni", "Ni", "Ni", "Ni", "Ni", "Ni", "Ni", "Ni", "Ni", "Ni", "Ni", "Ni", "Ni", "Ni", "Ni", "Ni", "Ni", "Ni", "Ni", "Ni", "Ni", "Ni", "Ni", "Ni", "Ni", "Ni", "Ni", "Ni", "Ni", "Ni", "Ni", "Ni", "Ni", "Ni", "Ni", "Ni", "Ni", "Ni", "Ni", "Ni", "Ni", "Ni", "Ni", "Ni", "Ni", "Ni", "Ni", "Ni", "Ni", "Ni", "Ni", "Ni", "Ni", "Ni", "Ni", "Ni", "Ni", "Ni", "Ni", "Ni", "Ni", "Ni", "Ni", "Ni", "Ni", "Ni", "Ni", "Ni", "Ni", "Ni", "Ni", "Ni", "Ni", "Ni", "Ni", "Ni", "Ni", "Ni", "Ni", "Ni", "Ni", "Ni", "Ni", "Ni", "Ni", "Ni", "Ni", "Ni", "Ni", "Ni", "Ni", "Ni", "Ni", "Ni"], "positions_angstrom": [[6.216, 2.034, 11.901], [6.208, -6.201, 11.923], [10.139, -6.146, 11.912], [10.169, 2.064, 11.97], [12.583, -3.586, 12.036], [4.343, -3.826, 12.013], [12.696, -0.332, 12.075], [4.342, -0.285, 11.977], [8.026, 3.734, 12.052], [8.041, -4.452, 11.966], [8.082, 0.368, 12.056], [7.958, -8.001, 12.052], [10.518, -1.991, 11.837], [2.304, -2.057, 11.833], [6.368, 6.153, 11.8], [6.261, -2.052, 11.85], [8.443, -2.041, 10.399], [8.5, 6.119, 10.339], [10.319, -4.355, 10.236], [10.319, 3.785, 10.223], [2.105, 0.28, 10.227], [10.334, 0.274, 10.274], [4.426, 2.069, 10.201], [12.68, 2.039, 10.166], [8.289, -0.013, 10.014], [0.072, -0.03, 9.999], [8.279, -4.067, 9.969], [8.282, 4.093, 10.001], [12.394, -0.027, 10.022], [4.162, -0.01, 9.961], [4.169, 4.148, 10.017], [4.17, -4.086, 9.97], [12.004, -2.03, 9.662], [3.817, -2.049, 9.706], [6.225, 4.363, 9.739], [6.217, -3.803, 9.721], [14.431, -0.289, 9.698], [6.223, -0.26, 9.754], [8.044, 2.037, 9.646], [8.05, -6.15, 9.678], [10.238, -6.141, 8.07], [10.238, 2.047, 8.07], [6.082, 2.047, 8.014], [14.284, 2.047, 8.014], [8.586, -3.769, 7.916], [8.586, 4.418, 7.916], [8.586, -0.325, 7.916], [0.383, -0.325, 7.916], [3.889, 3.769, 7.914], [12.092, 3.769, 7.914], [3.889, 0.325, 7.914], [12.092, 0.325, 7.914], [6.393, 6.141, 7.815], [6.393, -2.047, 7.815], [10.456, -2.051, 7.576], [2.253, -2.051, 7.576], [12.546, -2.051, 6.148], [4.343, -2.051, 6.148], [6.255, 3.98, 6.286], [6.255, -4.208, 6.286], [6.254, 0.106, 6.282], [14.457, 0.106, 6.282], [8.42, -6.143, 6.198], [8.42, 2.044, 6.198], [12.399, 0.063, 5.964], [4.196, 0.063, 5.964], [8.329, -0.016, 5.985], [0.126, -0.016, 5.985], [8.323, -4.082, 5.985], [8.323, 4.106, 5.985], [4.192, 4.021, 5.963], [4.192, -4.167, 5.963], [8.1, 6.135, 5.69], [8.1, -2.052, 5.69], [10.363, -3.95, 5.731], [10.363, 4.238, 5.731], [10.367, -0.163, 5.724], [2.164, -0.163, 5.724], [4.224, 2.042, 5.5], [12.426, 2.042, 5.5], [20.864, 4.961, 13.961], [23.347, 5.843, 14.683], [19.61, 2.458, 14.662], [21.984, 3.099, 14.733], [24.36, 3.848, 13.988], [26.602, 3.72, 14.704], [16.124, -0.077, 14.011], [18.402, 0.073, 14.555], [20.569, 0.066, 13.792], [22.443, 0.849, 14.732], [24.611, 0.218, 13.966], [26.603, 1.348, 14.767], [28.907, 1.794, 14.689], [17.571, -2.201, 14.649], [19.948, -2.007, 14.736], [22.37, -1.52, 14.744], [24.757, -1.978, 14.592], [26.927, -0.984, 14.683], [21.103, 7.627, 14.132], [20.646, -4.117, 13.862], [22.741, -3.816, 14.76], [24.737, -4.18, 13.754], [18.653, 4.782, 14.641], [23.089, -6.206, 14.755], [17.273, 2.13, 14.762], [20.141, 6.201, 16.226], [22.318, 6.652, 16.516], [18.137, 3.582, 16.516], [20.413, 3.974, 16.358], [22.697, 4.367, 16.491], [24.956, 4.618, 16.371], [13.86, 0.695, 16.394], [16.188, 0.993, 16.46], [18.55, 1.31, 16.533], [20.859, 1.697, 16.447], [23.146, 2.071, 16.523], [25.36, 2.366, 16.423], [27.674, 2.641, 16.504], [16.409, -1.232, 16.412], [18.733, -1.0, 16.55], [21.014, -0.556, 16.374], [23.401, -0.279, 16.478], [25.63, 0.027, 16.412], [27.993, 0.301, 16.414], [19.088, -3.261, 16.532], [21.364, -2.883, 16.463], [23.685, -2.582, 16.546], [26.022, -2.277, 16.539], [21.745, -5.164, 16.447], [24.081, -4.859, 16.422], [21.412, 5.282, 18.32], [23.709, 5.609, 18.32], [19.443, 2.662, 18.32], [21.74, 2.989, 18.32], [24.037, 3.316, 18.32], [26.334, 3.644, 18.32], [15.178, -0.286, 18.32], [17.474, 0.042, 18.32], [19.771, 0.369, 18.32], [22.068, 0.696, 18.32], [24.365, 1.024, 18.32], [26.662, 1.352, 18.32], [28.958, 1.679, 18.32], [17.803, -2.251, 18.32], [20.099, -1.924, 18.32], [22.396, -1.596, 18.32], [24.693, -1.268, 18.32], [26.99, -0.941, 18.32], [21.084, 7.574, 18.32], [20.427, -4.216, 18.32], [22.724, -3.888, 18.32], [25.021, -3.561, 18.32], [19.115, 4.954, 18.32], [23.052, -6.181, 18.32], [17.146, 2.334, 18.32], [20.099, 6.264, 20.053], [22.396, 6.592, 20.053], [18.131, 3.644, 20.053], [20.427, 3.972, 20.053], [22.724, 4.299, 20.053], [25.021, 4.626, 20.053], [13.865, 0.697, 20.053], [16.162, 1.024, 20.053], [18.459, 1.352, 20.053], [20.756, 1.679, 20.053], [23.052, 2.007, 20.053], [25.349, 2.334, 20.053], [27.646, 2.662, 20.053], [16.49, -1.268, 20.053], [18.787, -0.941, 20.053], [21.084, -0.613, 20.053], [23.38, -0.286, 20.053], [25.677, 0.042, 20.053], [27.974, 0.369, 20.053], [19.115, -3.233, 20.053], [21.412, -2.906, 20.053], [23.708, -2.578, 20.053], [26.005, -2.251, 20.053], [21.74, -5.198, 20.053], [24.037, -4.871, 20.053]]}, "run_times": ["search of a film's placings with PET-MAD (180 atoms): 265 s on 16 vCPUs (AMD EPYC).", "r²SCAN+rVV10 relaxation of a slab (180 atoms): 698 s on 60 vCPUs (AMD EPYC).", "r²SCAN+rVV10 relaxation of a slab, 5 runs (80 to 100 atoms): 46 to 4,934 s each on 16 vCPUs (AMD EPYC, Intel Xeon).", "r²SCAN+rVV10 levels of a slab (180 atoms): 371 s on 60 vCPUs (AMD EPYC)."]}